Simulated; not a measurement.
{"reaction": "La(OMe)3 + NH3 → La(NH2)(OMe)2 + MeOH", "what": "Exchange of OMe in trimethoxolanthanum with NH3, in the gas", "ligands": {"OMe": "methoxo", "NH2": "amido"}, "about": "Each species is calculated as one uncharged molecule in vacuum, in its lowest form found, whatever its form in a real solid, liquid or vapour. Molecules are chosen to fill series, and some have never been made.", "series": ["Exchange of OMe in M(OMe)3 with NH3, in the gas", "Exchange of X in LaX3 with NH3, in the gas"], "method": {"program": "The DFT code, in Gaussian basis sets, with all electrons and scalar relativity (X2C).", "structures": "Shapes, conformers and spins were searched with the learned potential OrbMol-v2. The lowest few of each spin were then relaxed in PBE0-D3(BJ), which also gave the harmonic vibrations. That used x2c-TZVPPall on C and H, and the energies' basis on other atoms.", "energies": "Single points on those structures, each with a search for lower electronic states, in x2c-TZVPPall (quadruple zeta from K on) with added diffuse functions, and with no counterpoise correction. Open shells are unrestricted, and so is a singlet where that lowers it. Each species has the spin that is lowest in ωB97M-V, which is the main method. ωB97M(2) is a double hybrid.", "CCSD(T)": "On restricted Hartree–Fock orbitals, in x2c-TZVPPall, plus MP2's change on going to x2c-QZVPPall with added diffuse functions. Hf to Hg instead have cc-pwCVTZ-PP and cc-pwCVQZ-PP, with core potentials. The valence is correlated, with any shells just under it, and the rest is frozen. It isn't extrapolated to a complete basis.", "thermal_terms": "An ideal gas at 1 bar, of rigid rotors with PBE0-D3(BJ)'s unscaled harmonic vibrations. The entropy of modes under about 100 cm⁻¹ is damped by Grimme's formula. Only one conformer counts, so entropies and free energies of floppy molecules are rough. All the methods share these terms, and the spin–orbit shift.", "charges_and_bond_orders": "Intrinsic charges and spin populations come from the DFT code's own form of intrinsic atomic orbitals, and bond orders are Wiberg–Mayer indices in similar orbitals.", "spin_orbit_coupling": "Its shift is that of self-consistent two-component PBE0, in a triple-zeta basis with spin–orbit core potentials on heavy atoms. A light degenerate radical has its first-order lowering instead, and a free F, Cl or Br atom has its hydride's shift plus that lowering (an atom's from the DFT code's built-in PBE atom)."}, "check_against_measurements": "This reaction counts as unchecked, as the check had too few cases like it. On 30 measured exchange enthalpies (nearly all the mean, per ligand, of replacing all of a centre's halides, methyls or hydrides with HF or water), ωB97M-V is off by a mean of 5 kJ/mol (11%), and passes the marks that were set beforehand.", "check_of_the_search": "Of 139 random reactions that were searched again, with 2.5 times the effort and other random starts, 0 of 263 species and 2 of 32 saddles came out over 4 kJ/mol lower. The largest fall in a barrier was 41 kJ/mol (13%). The reaction enthalpies moved by a mean of 0.1 kJ/mol (0.04%). That leaves out 1 whose repeat hadn't ended.", "products_less_reactants": {"enthalpy_at_298_K_kJ_per_mol": {"ωB97M-V": 85.6, "PBE0-D3(BJ)": 85.0, "r²SCAN-D4": 89.2, "ωB97M(2)": 87.1, "CCSD(T)": 84.3}, "agreement": "The 5 values agree on its sign. They span 5 kJ/mol, or 6% of ωB97M-V's.", "its_parts_kJ_per_mol": {"ωB97M-V electronic energy": 87.9, "spin–orbit shift": 0.0, "PBE0-D3(BJ) zero-point energy": 0.1, "heating to 298 K": -2.3}, "PBE0-D3(BJ)_entropy_at_298_K_J_per_mol_K": 17, "ωB97M-V_Gibbs_energy_at_1_bar_kJ_per_mol": {"298 K": 81, "500 K": 76, "700 K": 70}, "D3(BJ)_dispersion's_part_of_PBE0's_value_kJ_per_mol": 0.7}, "barrier": {"path": "One step, in the reactant's spin, in which one molecule of the co-reactant binds to the centre, and passes a hydrogen to the leaving ligand's donor atom. No other mechanism was searched, and one may be faster. Any complex of the two reactants isn't calculated here. Where a Lewis acid meets a base such as NH3 or H2O, the barrier from their complex can be higher by 100 kJ/mol or more.", "search": "It's the lowest found in 32 tries with the learned potential OrbMol-v2, refined in ωB97M-V. Only the potential's own saddle, which lies close by, was followed downhill to both sides.", "check_against_measurements": "This kind of step is unchecked, as the check had no such case. A check on 9 measured activation energies (of β-hydride elimination from alkyls of B, Al and Ga, and of the decay of SiH4, Si2H6 and GeH4) missed its marks, as only 5 gave a saddle in PBE0. With ωB97M-V added for such saddles, 9 of the same cases give one, and ωB97M-V is off by a mean of 10 kJ/mol (6.3%), and most on Si2H6, whose saddle lies under its products. Its changes between like molecules are 83% off, and too few are clear for a verdict.", "notes": ["PBE0-D3(BJ) gave no saddle here that could be followed down to both sides, so for this barrier the structures and vibrations of the saddle and the reactants are ωB97M-V's.", "The saddle lies below the separate reactants, which first bind to each other.", "In enthalpy the saddle lies below the separate products, so parting those takes more than this barrier."], "from_the_separate_reactants_to_the_saddle_without_tunnelling": {"enthalpy_at_298_K_kJ_per_mol": {"ωB97M-V": -7.4, "PBE0-D3(BJ)": -11.5, "r²SCAN-D4": -8.6, "ωB97M(2)": -8.1, "CCSD(T)": -12.2}, "agreement": "The 5 values agree on its sign. They span 5 kJ/mol, or 64% of ωB97M-V's.", "its_parts_kJ_per_mol": {"ωB97M-V electronic energy": -0.5, "spin–orbit shift": 0.1, "ωB97M-V zero-point energy": -2.9, "heating to 298 K": -4.2}, "ωB97M-V_entropy_at_298_K_J_per_mol_K": -149, "ωB97M-V_Gibbs_energy_at_1_bar_kJ_per_mol": {"298 K": 37, "500 K": 68, "700 K": 99}, "D3(BJ)_dispersion's_part_of_PBE0's_value_kJ_per_mol": -7.5}, "saddle_in_ωB97M-V_with_PBE0's_charges_and_orders": {"imaginary_wavenumber_cm⁻¹": 390, "breaking": [{"bond": "N–H", "length_Å": 1.477, "order": 0.33}, {"bond": "La–O", "length_Å": 2.488, "order": 0.36}], "forming": [{"bond": "O–H", "length_Å": 1.101, "order": 0.5}, {"bond": "La–N", "length_Å": 2.495, "order": 0.55}], "moving_hydrogen's_intrinsic_charge_e": 0.34, "centre's_intrinsic_charge_e": 1.32, "atoms_Å": "La 0.000 0.000 0.000; C 2.184 0.905 -2.647; O 1.278 0.570 -1.638; H 2.106 1.964 -2.913; H 1.997 0.323 -3.555; H 3.216 0.715 -2.337; C 1.626 -1.359 2.847; O 0.936 -0.825 1.756; H 1.147 -2.275 3.209; H 1.657 -0.651 3.681; H 2.660 -1.607 2.583; C -3.165 2.176 0.554; O -2.126 1.258 0.297; H -3.709 2.421 -0.360; H -3.872 1.777 1.285; H -2.741 3.096 0.957; N -2.164 -1.055 -0.654; H -2.451 0.296 -0.131; H -2.466 -1.183 -1.613; H -2.619 -1.792 -0.127"}}, "rates": {"method": "Transition-state theory for this one path, with no tunnelling or recrossing, for a free precursor molecule in 100 Pa of the co-reactant. It's capped where the step or its reverse would outrun the collisions of hard spheres 5 Å across. Where the two bind by over about 90 kJ/mol, most of the precursor can be held as their complex, and reacts more slowly than this. It's the forward rate alone, in the high-pressure limit, so a small molecule at a reactor's pressure can be far slower, and a surface far faster. The rates aren't checked against measurements, and an error of 10 kJ/mol changes one 8-fold at 300 °C. The methods share their entropies, whose error can be tenfold too, and isn't in the spread.", "200 °C": {"log10_of_the_rate_per_s": {"ωB97M-V": -1.6, "PBE0-D3(BJ)": -1.5, "r²SCAN-D4": -2.0, "ωB97M(2)": -1.7, "CCSD(T)": -1.4}, "spread_across_methods_in_powers_of_ten": 0.5, "in_ωB97M-V": {"set_by": "the products' parting", "ΔH_kJ_per_mol": 86, "log10_of_the_prefactor_of_exp(−ΔH/RT)_per_s": 7.9}}, "300 °C": {"log10_of_the_rate_per_s": {"ωB97M-V": 0.1, "PBE0-D3(BJ)": 0.2, "r²SCAN-D4": -0.2, "ωB97M(2)": 0.0, "CCSD(T)": 0.2}, "spread_across_methods_in_powers_of_ten": 0.4, "in_ωB97M-V": {"set_by": "the products' parting", "ΔH_kJ_per_mol": 86, "log10_of_the_prefactor_of_exp(−ΔH/RT)_per_s": 8.0}}, "400 °C": {"log10_of_the_rate_per_s": {"ωB97M-V": 1.3, "PBE0-D3(BJ)": 1.4, "r²SCAN-D4": 1.0, "ωB97M(2)": 1.2, "CCSD(T)": 1.4}, "spread_across_methods_in_powers_of_ten": 0.4, "in_ωB97M-V": {"set_by": "the products' parting", "ΔH_kJ_per_mol": 87, "log10_of_the_prefactor_of_exp(−ΔH/RT)_per_s": 8.0}}}, "species": [{"species": "La(OMe)3", "name": "trimethoxolanthanum", "formula": "C3H9LaO3", "spin": "singlet", "starts_relaxed": {"by the learned potential": 32, "by DFT, until clearly higher": 1}, "in_PBE0-D3(BJ)": {"bonds_to_the_centre": [{"ligand": "OMe", "count": 3, "distances_Å": {"La–O": 2.146}, "bond_order": 0.99, "relaxed_force_constant_N_per_m": 229, "ligand's_intrinsic_charge_e": -0.42}], "angles_degrees": {"O–La–O": [115]}, "centre's_charge_e": {"intrinsic": 1.27, "Bader": 2.17}, "dipole_moment_D": 2.42, "highest_filled_level_eV": -7.01, "orbital_gap_eV": 5.83, "zero_point_energy_kJ_per_mol": 318.5, "entropy_at_298_K_J_per_mol_K": 486, "strongest_harmonic_infrared_bands_[cm⁻¹,km/mol]": [[177, 74], [395, 427], [1156, 1304], [2975, 490], [3032, 362]], "atoms_Å": "La 0.000 0.000 0.000; C 2.447 1.287 -2.188; O 1.464 0.703 -1.403; H 2.039 2.094 -2.811; H 2.908 0.553 -2.861; H 3.249 1.717 -1.575; C 1.411 -1.354 2.934; O 0.819 -0.919 1.757; H 1.052 -2.353 3.214; H 1.187 -0.681 3.771; H 2.503 -1.412 2.839; C -2.530 2.358 0.685; O -1.611 1.368 0.372; H -2.655 3.070 -0.142; H -3.518 1.932 0.904; H -2.220 2.932 1.568"}}, {"species": "NH3", "name": "ammonia", "formula": "H3N", "smiles": "N", "spin": "singlet"}, {"species": "La(NH2)(OMe)2", "name": "amidodimethoxolanthanum", "formula": "C2H8LaNO2", "spin": "singlet", "starts_relaxed": {"by the learned potential": 32, "by DFT, until clearly higher": 1}, "in_PBE0-D3(BJ)": {"bonds_to_the_centre": [{"ligand": "NH2", "count": 1, "distances_Å": {"La–N": 2.283}, "bond_order": 1.02, "relaxed_force_constant_N_per_m": 178, "ligand's_intrinsic_charge_e": -0.42}, {"ligand": "OMe", "count": 2, "distances_Å": {"La–O": 2.147}, "bond_order": 0.99, "relaxed_force_constant_N_per_m": 227, "ligand's_intrinsic_charge_e": -0.42}], "angles_degrees": {"N–La–O": [113], "O–La–O": [122]}, "centre's_charge_e": {"intrinsic": 1.26, "Bader": 2.14}, "dipole_moment_D": 2.05, "highest_filled_level_eV": -6.26, "orbital_gap_eV": 5.11, "zero_point_energy_kJ_per_mol": 274.1, "entropy_at_298_K_J_per_mol_K": 456, "strongest_harmonic_infrared_bands_[cm⁻¹,km/mol]": [[407, 243], [483, 341], [1156, 694], [2976, 330], [3032, 239]], "atoms_Å": "La 0.000 0.000 0.000; N 1.527 -0.057 -1.696; H 2.455 -0.466 -1.665; H 1.472 0.430 -2.584; C -2.304 2.662 -0.254; O -1.446 1.573 -0.212; H -2.348 3.101 -1.260; H -1.985 3.454 0.436; H -3.327 2.379 0.025; C 1.361 -0.701 3.179; O 0.845 -0.516 1.905; H 2.273 -0.110 3.333; H 1.621 -1.753 3.355; H 0.643 -0.405 3.955"}}, {"species": "MeOH", "name": "methanol", "formula": "CH4O", "smiles": "CO", "spin": "singlet"}], "run_times": ["search over shapes, conformers and spins, with the learned potential OrbMol-v2, 4 runs (4 to 16 atoms): 11 to 80 s each on 4 vCPUs (AMD EPYC).", "PBE0-D3(BJ) relaxations and vibrations, in the DFT code, 2 runs (14 to 16 atoms): 208 to 295 s each on 8 vCPUs (AMD EPYC).", "single points in four functionals, with PBE0's charges and bond orders, in the DFT code, 4 runs (14 to 20 atoms): 117 to 160 s each on 8 vCPUs (AMD EPYC).", "PBE0-D3(BJ) relaxations and vibrations, in the DFT code, 2 runs (4 to 6 atoms): 7 to 16 s each on 4 vCPUs (AMD EPYC).", "single points in four functionals, with PBE0's charges and bond orders, in the DFT code, 3 runs (4 to 6 atoms): 7 to 20 s each on 4 vCPUs (AMD EPYC).", "PBE0 single points without and with spin–orbit coupling, in the DFT code, 3 runs (16 to 20 atoms): 10 to 13 s each on 8 vCPUs (AMD EPYC).", "CCSD(T) in a triple-zeta basis, and MP2 in a quadruple-zeta one, in the DFT code, 3 runs (14 to 16 atoms): 225 to 493 s each on 16 vCPUs (AMD EPYC).", "PBE0 single points without and with spin–orbit coupling, in the DFT code, 4 runs (4 to 14 atoms): 3 to 14 s each on 4 vCPUs (AMD EPYC).", "CCSD(T) in a triple-zeta basis, and MP2 in a quadruple-zeta one, in the DFT code, 3 runs (4 to 6 atoms): 3 to 5 s each on 4 vCPUs (AMD EPYC).", "search for the saddle point, with the learned potential OrbMol-v2 (20 atoms): 522 s on 4 vCPUs (AMD EPYC).", "PBE0-D3(BJ) saddle search and vibrations, in the DFT code (20 atoms): 1,345 s on 8 vCPUs (AMD EPYC).", "ωB97M-V saddle search, relaxations and vibrations, in the DFT code (20 atoms): 495 s on 16 vCPUs (AMD EPYC).", "CCSD(T) in a triple-zeta basis, and MP2 in a quadruple-zeta one, in the DFT code (20 atoms): 536 s on 32 vCPUs (AMD EPYC)."]}